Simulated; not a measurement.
{"formula": "CdInSbTe", "space_group": "R3m", "property": "lattice thermal conductivity", "of": {"temperature_K": 600}, "method": {"name": "the phonons' Boltzmann equation with three-phonon, four-phonon and isotope scattering, and wave-like tunnelling between branches, on forces from r²SCAN+rVV10", "program": "The DFT code, phono3py 4.13 and FourPhonon 1.3, with our own scripts for the force constants", "known_error": "In our test of r²SCAN near 300 K on 7 crystals with such strongly damped phonons, it was typically a factor of 1.4 from the measured value, and mostly too low."}, "notes": ["The crystal is taken as perfectly ordered, and any mixing of its elements on one kind of site, as in a solid solution, would usually lower the conductivity, and greatly if their masses differ widely.", "The conductivity is a mean over directions, for the perfect lattice as it is at 0 K, whether or not that survives to this temperature.", "The force constants were fitted to the forces in 150 randomly displaced supercells, with Born charges found by perturbation theory with r²SCAN.", "The strongest bonds set the cubic forces' share, which says little of a loosely held atom.", "The carriers' medians are weighted by the heat that each mode carries, and that of the free path needn't be the product of the other two. These medians follow whichever modes still carry the heat, so more scattering can raise them.", "Branches are counted from the lowest at each wavevector.", "The phonons' mesh has 3,249 wavevectors, and a listed mode's share of the heat is that of all its equivalent wavevectors together. The modes nearest Γ also stand for the longer waves that the mesh misses, so their shares, and those of the lowest frequencies, depend on the mesh. The four-phonon rates are sampled at random, so the lifetime and share of a mode that is scattered mostly that way can be far off.", "Tunnelling between branches is in the conductivity, and is left out of the shares of the heat and of the medians.", "The grains' walls are taken to scatter every phonon. The values by axis within one grain have the bulk crystal's tunnelling.", "Wavevectors q are in the reciprocal axes of the conventional cell.", "The values leave out spin–orbit coupling.", "The remaining notes are on the crystal's structure and ground state.", "The ground state's two gaps alone don't show whether spin–orbit coupling has inverted the bands.", "Without spin–orbit coupling, a narrow gap in r²SCAN+rVV10 of a compound of Sb, Te, Hg or Tl can be too wide as well as too narrow.", "With spin–orbit coupling a gap in r²SCAN+rVV10 is usually too narrow, unless the bands are inverted, so it needn't be nearer the real one than the gap without."], "caution": "Some of these results are doubtful; see the notes after them.", "values": {"conductivity_W_per_m_K": 2.2, "conductivity_by_axis_W_per_m_K": {"a": 2.3, "b": 2.3, "c": 2.2}, "isotopically_pure_conductivity_W_per_m_K": 2.2, "conductivity_in_100_nm_grains_W_per_m_K": 1.4, "conductivity_by_axis_within_one_100_nm_grain_W_per_m_K": {"a": 1.5, "b": 1.5, "c": 1.3}, "frequency_below_which_heat_is_carried_in_100_nm_grains_cm-1": {"50%": 37, "90%": 83}, "percent_of_heat_by_the_lowest_three_branches_in_100_nm_grains": 56, "lattice_thermal_diffusivity_mm2_per_s": 1.9, "isochoric_heat_capacity_MJ_per_m3_K": 1.19, "heat_carriers": {"median_free_path_nm": 44, "median_speed_km_per_s": 1.7, "median_lifetime_ps": 21, "percent_of_heat_capacity_that_carries_half_the_heat": 1.1}, "frequency_below_which_heat_is_carried_cm-1": {"50%": 27, "90%": 64}, "percent_of_heat_by_frequency_cm-1": {"0 to 10": 12, "10 to 20": 24, "20 to 30": 18, "30 to 40": 15, "40 to 50": 13, "50 to 60": 7, "60 to 70": 3, "70 to 80": 2, "80 to 90": 2, "90 to 100": 1, "over 100": 4}, "percent_of_heat_by_branch": {"1": 25, "2": 27, "3": 17, "4": 9, "5": 18, "6": 4, "7 to 12": 1}, "modes_that_carry_the_most_heat": [{"branch": 2, "at": "q = (1/19, 0, 0)", "equivalent_wavevectors": 6, "frequency_cm-1": 8, "speed_km_per_s": 1.8, "lifetime_ps": 360, "percent_of_heat": 5.2}, {"branch": 3, "at": "q = (1/19, 0, 0)", "equivalent_wavevectors": 6, "frequency_cm-1": 16, "speed_km_per_s": 3.5, "lifetime_ps": 70, "percent_of_heat": 3.8}, {"branch": 1, "at": "q = (1/19, 0, 0)", "equivalent_wavevectors": 6, "frequency_cm-1": 7, "speed_km_per_s": 1.7, "lifetime_ps": 240, "percent_of_heat": 3.1}, {"branch": 1, "at": "q = (1/19, 0, 1/3)", "equivalent_wavevectors": 6, "frequency_cm-1": 12, "speed_km_per_s": 1.8, "lifetime_ps": 140, "percent_of_heat": 1.9}, {"branch": 1, "at": "q = (1/19, 1/19, 1/3)", "equivalent_wavevectors": 12, "frequency_cm-1": 15, "speed_km_per_s": 1.9, "lifetime_ps": 79, "percent_of_heat": 1.9}, {"branch": 2, "at": "q = (1/19, 0, 1/3)", "equivalent_wavevectors": 6, "frequency_cm-1": 13, "speed_km_per_s": 1.8, "lifetime_ps": 130, "percent_of_heat": 1.8}, {"branch": 3, "at": "q = (1/19, 0, 1/3)", "equivalent_wavevectors": 6, "frequency_cm-1": 21, "speed_km_per_s": 3.2, "lifetime_ps": 38, "percent_of_heat": 1.7}, {"branch": 2, "at": "q = (1/19, 1/19, 1/3)", "equivalent_wavevectors": 12, "frequency_cm-1": 16, "speed_km_per_s": 1.8, "lifetime_ps": 72, "percent_of_heat": 1.6}], "heat_capacity_weighted_anharmonic_linewidth_percent_of_frequency": 4.6, "that_linewidth_without_four_phonon_scattering_percent": 2.9, "cubic_forces_at_classical_thermal_displacements_percent_of_harmonic": 30, "four_phonon_percent_of_heat_carrying_phonons_scattering": 37, "tunnelling_percent_of_conductivity": 4}, "structure": {"cell": {"a": 4.605, "c": 22.666}, "sites": [["Cd", "3a", 0, 0, 0], ["In", "3a", 0, 0, 0.4961], ["Sb", "3a", 0, 0, 0.123], ["Te", "3a", 0, 0, 0.6217]], "relaxed_in": "r²SCAN+rVV10", "starting_structure": "a calculated one, made by putting other elements into a structure from the Materials Project or the Crystallography Open Database and relaxing it with the learned potential PET-OMat"}, "ground_state": {"method": "r²SCAN+rVV10", "program": "dft", "energy_above_hull_meV_per_atom": 17, "magnetic_order": "none"}, "notes_on_the_results": {"notes": ["The conductivity would be 71% higher without four-phonon scattering, and 1% lower in the relaxation-time approximation.", "Our own correction for the longest sound waves, which phono3py's mesh samples poorly, gives 10% of the conductivity.", "Tunnelling isn't calculated again for the mean values without four-phonon scattering, with one isotope of each element and in grains, but is held at 0.08 W/(m K).", "By the fitted force constants, the lowest optical mode at Γ is 28 cm⁻¹, moving the atoms mostly perpendicular to c, with 27% of its kinetic energy on Cd, 26% on In, 25% on Sb and 23% on Te; and the lowest mode of the waves that double the cell, at q = (0, 0, 3/2), is 25 cm⁻¹, moving the atoms mostly perpendicular to c, with 36% of its kinetic energy on Sb, 35% on In, 16% on Cd and 13% on Te. Under 40 cm⁻¹ the fit can be off by tens of cm⁻¹, and can hide a weak instability.", "At 600 K its phonons are strongly damped. Heat then also shifts their frequencies, which is left out, and can change the value by a third or more.", "A separate calculation of its harmonic spectrum, by frozen waves, found no imaginary mode at its own wavevectors."]}, "run_times": {"this_property": ["Drawing of randomly displaced supercells: 1 s on 4 vCPUs (AMD EPYC).", "r²SCAN+rVV10 single point, 149 runs: from 8 s (16 atoms, 2×2×2 k-mesh) to 3.3 min (32 atoms, 2×2×2 k-mesh) on 4 vCPUs, summing to 74 min.", "r²SCAN+rVV10 single point, 5 runs: from 7 s (28 atoms, 2×2×2 k-mesh) to 11 s (20 atoms, 16 k-points) on 16 vCPUs (AMD EPYC), summing to 49 s.", "r²SCAN DFPT permittivity and Born charges with their ground state (4 atoms, 256 k-points, further k-points of its own for the field's response): 3.6 min on 4 vCPUs (Intel Xeon Platinum 8259CL).", "phono3py and FourPhonon, phonon Boltzmann transport with three-phonon scattering and randomly sampled four-phonon processes, after a fit of force constants to given forces (4 atoms, 3,249 three-phonon q-points): 4.3 min on 16 vCPUs (AMD EPYC).", "Together these used 6.6 vCPU-hours."]}}